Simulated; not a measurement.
{"formula": "HfTiMn4", "space_group": "R3m", "property": "magnetic ground state among collinear orders", "method": {"name": "r²SCAN", "program": "dft", "known_error": "On metals of V to Ni other than oxides and halides in our tests, it told rightly whether a magnet has a net moment or is an antiferromagnet in 82 of 96, made strong magnets' net moments 14% too large on average, and gave moments to 13 of 22 that have no magnetic order. Its competing phases and elements may have used any of our builds. Put on one zero, their energies agreed within 0.13 meV per atom in nine of ten, but about one magnetic run in fifty ended in another state."}, "notes": ["The moments are spins alone, and a site's is that within a sphere whose radius is about 0.4 of its atom's shortest bond.", "A label such as Mn2 counts that element's sites, in the structure's order.", "The values with spin–orbit coupling rest on a further run, with no atom moved and the spins started along c. All the others leave it out.", "The polarisation is averaged over about 0.1 eV.", "Moments that are too large can reverse the polarisation's sign, as they do in iron.", "In our tests r²SCAN made most magnetic metals' net moments too large, a few by over half. A weak moment can be several times too large, and even a large one may not be real."], "caution": "Some of these results are doubtful; see the notes after them.", "structure": {"cell": {"a": 5.128, "c": 11.767}, "sites": [["Hf", "3a", 0, 0, 0], ["Ti", "3a", 0, 0, 0.2513], ["Mn", "3a", 0, 0, 0.6254], ["Mn", "9b", 0.1663, 0.8337, 0.4586]], "relaxed_in": "r²SCAN", "starting_structure": "a calculated one from the Alexandria database"}, "values": {"magnetic_order": "ferrimagnetic", "kind_of_order_is_decided_in_this_method": true, "net_moment_μB_per_formula_unit": 4.01, "magnetisation_T": 0.52, "site_moments_μB": {"Hf": -0.37, "Ti": -1.01, "Mn2": 2.85, "Mn1": -2.62}, "spin_polarisation_at_fermi_level_percent": 39, "with_spin_orbit": {"sizes_of_spin_moments_μB": {"Hf": 0.37, "Ti": 1.02, "Mn": {"from": 2.61, "to": 2.85}}, "net_spin_moment_μB_per_formula_unit": 4.01}, "without_it_on_the_same_k_points": {"sizes_of_spin_moments_μB": {"Hf": 0.37, "Ti": 1.02, "Mn": {"from": 2.61, "to": 2.85}}, "net_spin_moment_μB_per_formula_unit": 4.0}, "list_of_orders": [{"order": "the ground state's order (spins opposed in half of the Mn–Mn pairs at 2.51 Å, 3/4 of the Mn–Ti pairs at 2.94 Å and half of the Mn–Mn pairs at 4.35 Å)", "energy_meV_per_magnetic_atom": -98}, {"order": "spins opposed in 2/3 of the Mn–Mn pairs at 2.51 Å and 2/3 at 4.35 Å (no moment on Ti)", "energy_meV_per_magnetic_atom": -92}, {"order": "spins opposed in 2/3 of the Mn–Mn pairs at 2.51 Å and 1/3 at 4.35 Å (no moment on Ti)", "energy_meV_per_magnetic_atom": -66}, {"order": "Mn opposed to Ti (spins opposed in none of the Mn–Mn pairs at 2.51 Å, all of the Mn–Ti pairs at 2.94 Å and none of the Mn–Mn pairs at 4.35 Å) (1.5 μB on Ti)", "energy_meV_per_magnetic_atom": 0}]}, "ground_state": {"method": "r²SCAN", "program": "dft", "energy_above_hull_meV_per_atom": 22}, "notes_on_the_results": {"notes": ["By their coarse meshes of k-points, the list's energies can be several meV off.", "The crystal's relaxation began in space group F-43m with 6 atoms in the primitive cell, and didn't keep that symmetry.", "Spins are opposed in all of the Mn1–Mn2 pairs at 2.46 Å and in none of the Mn2–Mn2 pairs at 2.56 Å.", "This is the lowest state found from 25 collinear starts. The list's distances and energies, per Mn, are from rougher runs with fewer k-points, on one structure from earlier in the search, far from the final one. With the two compared states relaxed and with the full k-points, this state lies 124 meV per Mn below the state that parallel spins led to. Some spins of a parallel start turned over by themselves, so there is no relaxed parallel state to compare with. The list leaves out further states, from −58 up."]}}